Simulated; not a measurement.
{"formula": "CoIr8", "space_group": "I4/mmm", "property": "Bader charges", "method": {"name": "r²SCAN, with Bader's analysis of the density", "program": "our DFT code", "known_error": "In our tests on over 100 crystals, our DFT code's and VASP's mean charges of an element differed by 0.01 e in the median, and by about 0.3 e at most, in perchlorates, where our DFT code's match a calculation with all the electrons."}, "notes": ["A Bader charge is not an oxidation state: in a salt it's usually smaller, and in an alloy it also counts how the atoms share the space.", "Our own script averages the atoms' charges, and gives any maximum of the density on a bond between two like atoms of a non-metal or metalloid to those atoms.", "Electrons between the atoms, as in an electride, count as an atom's unless the density has a maximum there.", "The values leave out spin–orbit coupling.", "The remaining notes are on the crystal's structure and ground state.", "r²SCAN puts the magnetic metals Cr, Fe and Co too low in energy beside many of their compounds, so one that has been made can seem unstable, most of all where that element is among its competing phases.", "r²SCAN can give a metal moments that are too large, or that the real one lacks, and can choose the wrong order."], "structure": {"cell": {"a": 8.096, "c": 3.819}, "sites": [["Co", "2a", 0, 0, 0], ["Ir", "8h", 0.3339, 0.3339, 0], ["Ir", "8i", 0.3319, 0, 0]], "relaxed_in": "r²SCAN", "starting_structure": "a calculated one from the Alexandria database"}, "values": {"mean_charges_e": {"Co": 0.57, "Ir": -0.07}, "mean_basin_volumes_Å3": {"Co": 9.5, "Ir": 14.5}}, "ground_state": {"method": "r²SCAN", "program": "our DFT code", "energy_above_hull_meV_per_atom": 25, "magnetic_order": "antiferromagnetic"}, "run_times": {"this_property": ["Our DFT code, r²SCAN single point with Bader charges (18 atoms, 350 k-points, spin-polarised): 35 s on 16 vCPUs (AMD EPYC)."]}}